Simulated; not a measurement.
{"formula": "TiRuPt", "space_group": "Cm", "property": "optical response and colour of a metal", "method": {"name": "r²SCAN", "program": "dft", "known_error": "In our tests on 21 metals, its reflectance near 633 nm missed the measured one by 4 percentage points in the median, but by 19 to 28 in copper, TiN and AuAl₂, and in an earlier test by 38 in VN."}, "notes": ["The spectrum is that of independent particles, without local fields or spin–orbit coupling. The free electrons' damping isn't calculated, but taken as 0.1 eV. The transitions between bands are smeared by 0.1 eV, and their lifetimes, which would smooth peaks and dips, are left out.", "A reflectance is a flat surface's at normal incidence, and the colour is that of its mirror reflection in daylight. They and ε are means over polarisations. The film is free-standing and has that mean ε, and the sunlight is AM1.5G. The sphere is far smaller than the wavelength, and a value for a range is a mean over photon energy.", "The lowest plasmon is taken as the first energy at which ε₁ rises through zero with an ε₂ under 2, or under 5 if that zero is sharp. The strongest peak of energy loss can lie far higher. Over 8 eV ε₁ often grazes zero, so the plasmon can be many eV wide, and another zero could have counted. Its energy hasn't been tested against measurement."], "values": {"unscreened_plasma_energy_of_free_electrons_eV": 4.11, "least_unscreened_plasma_energy_over_polarisations_eV": 3.19, "polarisation_of_plasmon_and_onset": "in the direction in which the crystal conducts best", "lowest_plasmon_eV": 12.12, "interband_onset_eV": null, "reflectance_percent": {"450 nm": 62, "550 nm": 62, "633 nm": 60, "650 nm": 60}, "permittivity_at_633_nm": {"ε1": 10, "ε2": 37}, "interband_ε2": {"0.5 eV": 65, "0.75 eV": 42, "1 eV": 41, "1.25 eV": 40, "1.5 eV": 39, "2 eV": 37, "3 eV": 31, "5 eV": 9.0}, "colour_CIELAB": {"L*": 83, "a*": -1, "b*": -1, "C*": 1}, "sunlight_absorbed_by_an_opaque_piece_percent": 38, "daylight_through_a_10_nm_film_percent": 10, "width_of_hyperbolic_range_eV": 0.0, "absorption_of_a_small_sphere_in_water_um2_per_um3": {"400 to 700 nm": 7.4, "700 to 1350 nm": 3.1}, "mean_interband_ε2_from_800_to_2500_nm": 43}, "structure": {"cell": {"a": 8.67, "b": 3.9, "c": 5.427, "beta": 106.55}, "sites": [["Ti", "2a", 0, 0, 0], ["Ti", "2a", 0.2977, 0, 0.6123], ["Ru", "2a", 0.3244, 0, 0.1322], ["Ru", "2a", 0.6457, 0, 0.2971], ["Pt", "2a", 0.6534, 0, 0.8039], ["Pt", "2a", 0.9742, 0, 0.4811]], "relaxed_in": "r²SCAN", "starting_structure": "a calculated one from the Alexandria database"}, "ground_state": {"method": "r²SCAN", "program": "dft", "energy_above_hull_meV_per_atom": 66, "magnetic_order": "none"}, "notes_on_the_results": {"notes": ["The free electrons' plasma energy is 4.11 eV (4.7 along b, 4.3 at 5° from c and 3.2 nearly perpendicular to the bc plane). The plasmon is given for light polarised in the direction in which the crystal conducts best. That polarisation's ε₁ first rises through zero at 0.74 eV, but with an ε₂ of 49 that is too damped to count as a plasmon. The lowest zero that is sharp, or has little loss, is the plasmon at 12.12 eV.", "For light polarised in the direction in which the crystal conducts best, the ε₂ of the transitions between bands is already over 1 at 0.3 eV, the lowest energy that is looked at, so no onset is given. A clear window, in which it stays under 1 just above the plasmon, is looked for only where the plasmon lies under 5 eV.", "The absorption of a small sphere of it in water has no strong, clear peak between 0.5 and 5 eV, but rises to 50 μm² per μm³ by 5 eV. The sphere's plasmon needs ε₁ near −3.5 and a small ε₂.", "From 2.40 eV to 2.79 eV, ε₁ is negative for one polarisation and positive for another, and that is the widest of several such stretches. But to count as hyperbolic it has to be larger in size than ε₂ in both, and no such range is 0.05 eV wide. Within that stretch it comes nearest at 2.49 eV, where ε is −1.3 + 35i along a and 1.3 + 33i along b."]}, "run_times": {"this_property": ["r²SCAN single point with independent-particle optics (6 atoms, 768 k-points, 192-point k-mesh for the optics, 105 bands, k·p interpolation between the k-points): 2.4 min on 4 vCPUs (AMD EPYC)."]}}